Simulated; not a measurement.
{"material": "amorphous Mg₀.₆Ga₀.₄O₁.₂ on GaSb", "family": "amorphous insulators on silicon, germanium and other cubic channels", "design": {"channel": "GaSb", "host": "Mg", "guest": "Ga", "share": 0.4, "nitrogen": 0}, "what": "one periodic stack of amorphous Mg₀.₆Ga₀.₄O₁.₂ and GaSb(001), with two interfaces", "formula": "Ga84Mg54O120Sb40", "method": "A stack is periodic, with two abrupt interfaces on GaSb(001), and has no native oxide, interlayer, hydrogen or fixed charge. Both of the channel's faces end in Ga. The insulator has just enough extra anions to take the electrons of the faces' cut bonds. The insulator was melted and quenched between the faces by the learned potential PET-MAD, with every mass set to 25 u, under restraints that keep the channel whole, its back bonds free of anions, the anions apart and the film unpolarised. Then r²SCAN relaxed it for up to about eight steps at one k-point, with the channel's inner planes held, and lined up the two sides by the potentials at their atoms. The insulator's edges are medians over 6 cells of the glass alone, which PET-MAD quenched and r²SCAN relaxed. They are from PBE0 with 1/ε∞ of exact exchange, in one snapshot of PET-MAD's zero-point and 300 K vibrations. The channel's edges are HSE06's at r²SCAN's lattice, with the valence edge raised as spin–orbit coupling raises r²SCAN's. The code is our DFT code, but for the channel's lattice and spin–orbit shift and the glass's ε∞, which are VASP's.", "check_against_measurements": {"summary": "This method failed its check, against internal photoemission from one group on 12 channels and photoemission from seven groups on silicon. Between channels, a change in the insulator's conduction edge over the channel's valence edge was 0.68 eV off (root mean square), where 0.5 was allowed and predicting no change gives 0.70. A change of insulator was 0.69 eV off for electrons, against 0.64, and 0.87 for holes, against 0.92. Without silica, both were about twice as far off as predicting no change. Against internal photoemission, the conduction edges of insulators other than silica lay 0.5 eV too low on silicon, on average, and 0.5 eV too high on germanium. Barriers for holes were 0.7 eV too high on average, and Al₂O₃'s and HfO₂'s on silicon 0.9 to 2.3 eV too high. Nine of the alloy channels weren't compared, SiGe among them. The channel's gap, which the barrier for electrons subtracts, is unchecked, as are the density, the permittivity and the bonds.", "properties": {}}, "caveats": ["The potential feels no long-range field, and it sets where the ions near the interface end up, and so the interface's dipole. Melting eight pairs again in r²SCAN moved their mean barriers by up to 0.7 eV, and the standard errors leave that out.", "A stack has a gap if r²SCAN gives it over 0.3 eV at its one k-point. The others are averaged in, and the mean is unsound if they are the majority.", "By our own rule, a cell is partly crystallised if its cations' strongest Bragg peak is over half a perfect crystal's. Glassy ones have 0.15 to 0.4 of it, and some lie between.", "The hybrid's gaps of these glasses can miss those of real films by about 2 eV either way. Silica's is 9.9 eV against a measured 8.9 (Afanas'ev and Stesmans, 2000)."], "this_stack": {"electron_barrier_ev": 0.857, "hole_barrier_ev": 3.941, "r2scan_gap_at_one_k_point_ev": 1.141}, "mean_of_all_stacks": {"electron_barrier_ev": 0.905, "hole_barrier_ev": 3.893, "percent_with_a_gap": 100.0}, "partly_crystallised": false, "strongest_bragg_peak_of_the_cations": 0.139, "mean_atom_of_the_channel_faces": {"bonds_to_insulator_anions": 2.062, "bonds_to_insulator_cations": 0.312, "bonds_along_the_face": 0.0, "share_with_under_four_bonds": 0.0}, "largest_force_left_ev_angstrom": 0.171, "quench_ps": 14.1, "structure_from_learned_potential": {"lattice_angstrom": [[12.272, 0.0, 0.0], [0.0, 12.272, 0.0], [0.0, 0.0, 35.257]], "sites_fractional": [["Ga", 0.9748, 0.986, 0.4412], ["Ga", 0.293, 0.2839, 0.4377], ["Ga", 0.9843, 0.4357, 0.4376], ["Ga", 0.286, 0.7773, 0.4375], ["Ga", 0.5023, 0.9699, 0.4348], ["Ga", 0.7596, 0.2599, 0.4306], ["Ga", 0.4898, 0.5022, 0.434], ["Ga", 0.8087, 0.7391, 0.4455], ["Sb", 0.136, 0.3628, 0.3918], ["Sb", 0.385, 0.1231, 0.3967], ["Sb", 0.1256, 0.8789, 0.3978], ["Sb", 0.3751, 0.6323, 0.3908], ["Sb", 0.6253, 0.3827, 0.3919], ["Sb", 0.87, 0.1146, 0.3899], ["Sb", 0.6415, 0.8573, 0.393], ["Sb", 0.8908, 0.6057, 0.3949], ["Ga", 0.9999, 0.2439, 0.3487], ["Ga", 0.2508, 0.0036, 0.3514], ["Ga", 0.0044, 0.7503, 0.351], ["Ga", 0.2489, 0.5013, 0.3487], ["Ga", 0.5005, 0.2495, 0.3498], ["Ga", 0.7428, 0.9929, 0.3476], ["Ga", 0.5047, 0.7539, 0.3481], ["Ga", 0.7523, 0.5025, 0.3484], ["Sb", 0.125, 0.125, 0.3046], ["Sb", 0.375, 0.375, 0.3046], ["Sb", 0.125, 0.625, 0.3046], ["Sb", 0.375, 0.875, 0.3046], ["Sb", 0.625, 0.125, 0.3046], ["Sb", 0.875, 0.375, 0.3046], ["Sb", 0.625, 0.625, 0.3046], ["Sb", 0.875, 0.875, 0.3046], ["Ga", 0.0, 0.0, 0.2611], ["Ga", 0.25, 0.25, 0.2611], ["Ga", 0.0, 0.5, 0.2611], ["Ga", 0.25, 0.75, 0.2611], ["Ga", 0.5, 0.0, 0.2611], ["Ga", 0.75, 0.25, 0.2611], ["Ga", 0.5, 0.5, 0.2611], ["Ga", 0.75, 0.75, 0.2611], ["Sb", 0.125, 0.375, 0.2175], ["Sb", 0.375, 0.125, 0.2175], ["Sb", 0.125, 0.875, 0.2175], ["Sb", 0.375, 0.625, 0.2175], ["Sb", 0.625, 0.375, 0.2175], ["Sb", 0.875, 0.125, 0.2175], ["Sb", 0.625, 0.875, 0.2175], ["Sb", 0.875, 0.625, 0.2175], ["Ga", 0.0, 0.25, 0.174], ["Ga", 0.25, 0.0, 0.174], ["Ga", 0.0, 0.75, 0.174], ["Ga", 0.25, 0.5, 0.174], ["Ga", 0.5, 0.25, 0.174], ["Ga", 0.75, 0.0, 0.174], ["Ga", 0.5, 0.75, 0.174], ["Ga", 0.75, 0.5, 0.174], ["Sb", 0.125, 0.125, 0.1305], ["Sb", 0.375, 0.375, 0.1305], ["Sb", 0.125, 0.625, 0.1305], ["Sb", 0.375, 0.875, 0.1305], ["Sb", 0.625, 0.125, 0.1305], ["Sb", 0.875, 0.375, 0.1305], ["Sb", 0.625, 0.625, 0.1305], ["Sb", 0.875, 0.875, 0.1305], ["Ga", 0.9918, 0.0038, 0.084], ["Ga", 0.2521, 0.2507, 0.0849], ["Ga", 0.0056, 0.4939, 0.0878], ["Ga", 0.241, 0.7631, 0.0861], ["Ga", 0.505, 0.992, 0.0852], ["Ga", 0.7545, 0.2459, 0.085], ["Ga", 0.4999, 0.495, 0.088], ["Ga", 0.7539, 0.7513, 0.0856], ["Sb", 0.1289, 0.3824, 0.0398], ["Sb", 0.3722, 0.1138, 0.043], ["Sb", 0.1012, 0.8724, 0.0387], ["Sb", 0.383, 0.6353, 0.0499], ["Sb", 0.6134, 0.3563, 0.0434], ["Sb", 0.8727, 0.1322, 0.0337], ["Sb", 0.6394, 0.8784, 0.0382], ["Sb", 0.872, 0.6071, 0.046], ["Ga", 0.0319, 0.2406, 0.9914], ["Ga", 0.2071, 0.0312, 0.0013], ["Ga", 0.9905, 0.7029, 0.9941], ["Ga", 0.2344, 0.5494, 0.0053], ["Ga", 0.5061, 0.219, 0.9961], ["Ga", 0.7156, 0.0388, 0.9851], ["Ga", 0.5523, 0.6991, 0.0063], ["Ga", 0.735, 0.4847, 0.0039], ["O", 0.0522, 0.7887, 0.8389], ["Ga", 0.494, 0.696, 0.8316], ["Mg", 0.3777, 0.8324, 0.8793], ["Mg", 0.8387, 0.1524, 0.6409], ["Ga", 0.9109, 0.2435, 0.751], ["Ga", 0.1635, 0.703, 0.9328], ["Mg", 0.8313, 0.8371, 0.9306], ["Ga", 0.9817, 0.8196, 0.6542], ["Mg", 0.8361, 0.6273, 0.6691], ["O", 0.4717, 0.745, 0.9655], ["O", 0.4966, 0.7041, 0.8858], ["O", 0.3476, 0.1355, 0.9004], ["O", 0.5932, 0.8627, 0.6711], ["O", 0.127, 0.362, 0.5588], ["Mg", 0.7131, 0.8472, 0.793], ["O", 0.9295, 0.0889, 0.7522], ["O", 0.4469, 0.8004, 0.5305], ["O", 0.6375, 0.44, 0.6861], ["O", 0.4306, 0.2813, 0.9572], ["O", 0.7518, 0.2339, 0.6799], ["O", 0.1471, 0.0451, 0.7166], ["O", 0.5892, 0.1147, 0.9687], ["O", 0.0753, 0.8296, 0.9223], ["Ga", 0.3286, 0.2467, 0.7209], ["O", 0.7026, 0.5624, 0.8828], ["Mg", 0.5252, 0.2612, 0.5687], ["Mg", 0.2069, 0.0836, 0.7677], ["O", 0.6928, 0.7681, 0.4834], ["Ga", 0.7227, 0.9004, 0.6464], ["O", 0.7809, 0.9876, 0.941], ["O", 0.085, 0.4857, 0.6292], ["Ga", 0.8223, 0.3673, 0.574], ["Mg", 0.8644, 0.6259, 0.5935], ["O", 0.2361, 0.3569, 0.9121], ["O", 0.3558, 0.9212, 0.6741], ["O", 0.1163, 0.2651, 0.6302], ["Mg", 0.9041, 0.2099, 0.4877], ["O", 0.2378, 0.1394, 0.8212], ["Ga", 0.998, 0.0391, 0.7089], ["Mg", 0.9252, 0.8969, 0.8418], ["Ga", 0.7702, 0.3737, 0.6933], ["O", 0.7003, 0.7559, 0.925], ["Ga", 0.3815, 0.7658, 0.575], ["Ga", 0.7664, 0.6907, 0.523], ["Mg", 0.2166, 0.1945, 0.9267], ["O", 0.0723, 0.1083, 0.5629], ["Mg", 0.336, 0.1799, 0.5235], ["Ga", 0.5247, 0.4263, 0.7201], ["Ga", 0.6064, 0.1449, 0.5006], ["O", 0.4642, 0.9273, 0.9158], ["O", 0.9607, 0.6706, 0.6362], ["Ga", 0.3946, 0.5104, 0.5892], ["Ga", 0.2262, 0.6345, 0.5216], ["Ga", 0.5763, 0.0746, 0.8309], ["O", 0.3727, 0.7848, 0.8239], ["Ga", 0.0315, 0.0339, 0.608], ["Mg", 0.9714, 0.7844, 0.5072], ["O", 0.8562, 0.7943, 0.8755], ["O", 0.2642, 0.4995, 0.5056], ["Mg", 0.6902, 0.2749, 0.8684], ["Mg", 0.4045, 0.6316, 0.9297], ["O", 0.153, 0.4165, 0.8421], ["Mg", 0.367, 0.8634, 0.9552], ["O", 0.5906, 0.4113, 0.7708], ["Mg", 0.6131, 0.0071, 0.589], ["Mg", 0.0328, 0.4533, 0.8083], ["O", 0.8043, 0.9855, 0.5284], ["O", 0.2656, 0.03, 0.5232], ["O", 0.6746, 0.3749, 0.5777], ["O", 0.8792, 0.4702, 0.6807], ["O", 0.5675, 0.368, 0.8604], ["Mg", 0.7569, 0.6127, 0.9402], ["O", 0.8314, 0.8207, 0.6693], ["Mg", 0.7298, 0.9301, 0.4851], ["O", 0.9987, 0.2821, 0.9418], ["O", 0.4511, 0.4139, 0.5535], ["Mg", 0.0198, 0.2496, 0.5784], ["O", 0.7401, 0.6144, 0.6265], ["O", 0.0156, 0.0848, 0.48], ["O", 0.4648, 0.9117, 0.7424], ["Mg", 0.8661, 0.8176, 0.7286], ["O", 0.1561, 0.1598, 0.9799], ["Mg", 0.3872, 0.9147, 0.7889], ["O", 0.2311, 0.3595, 0.6994], ["O", 0.558, 0.0731, 0.7063], ["Ga", 0.1009, 0.6236, 0.6461], ["O", 0.2434, 0.9239, 0.8694], ["Mg", 0.6133, 0.1657, 0.6625], ["Ga", 0.8749, 0.3573, 0.9257], ["Mg", 0.3066, 0.4159, 0.8631], ["O", 0.535, 0.2693, 0.6286], ["O", 0.8836, 0.8711, 0.4619], ["O", 0.8764, 0.0629, 0.5951], ["O", 0.9986, 0.2846, 0.7076], ["Mg", 0.6076, 0.4206, 0.6303], ["O", 0.0419, 0.4478, 0.4867], ["O", 0.3115, 0.4383, 0.6275], ["O", 0.8765, 0.5002, 0.5594], ["Mg", 0.7102, 0.7237, 0.8707], ["Mg", 0.9096, 0.5082, 0.7361], ["O", 0.0175, 0.3038, 0.7849], ["O", 0.0023, 0.8843, 0.7062], ["O", 0.0674, 0.4886, 0.7514], ["O", 0.2477, 0.963, 0.9565], ["O", 0.3865, 0.8858, 0.4526], ["O", 0.4876, 0.2266, 0.5109], ["O", 0.9821, 0.0864, 0.6595], ["Mg", 0.0949, 0.4494, 0.8951], ["O", 0.7742, 0.3641, 0.8309], ["Mg", 0.2333, 0.8869, 0.6408], ["Mg", 0.184, 0.2859, 0.812], ["Mg", 0.5878, 0.1807, 0.7478], ["O", 0.4233, 0.4885, 0.9013], ["O", 0.3622, 0.1106, 0.7508], ["Ga", 0.5011, 0.3907, 0.8136], ["O", 0.6179, 0.1228, 0.8786], ["O", 0.8863, 0.3272, 0.4497], ["O", 0.5304, 0.5429, 0.606], ["Mg", 0.9669, 0.1554, 0.8922], ["O", 0.7192, 0.8722, 0.7394], ["O", 0.3231, 0.5258, 0.9643], ["O", 0.0853, 0.6662, 0.538], ["O", 0.4616, 0.9932, 0.6051], ["O", 0.2988, 0.7505, 0.9215], ["O", 0.8702, 0.7494, 0.5545], ["O", 0.1341, 0.7711, 0.6525], ["O", 0.879, 0.6533, 0.4884], ["Mg", 0.3333, 0.8875, 0.5056], ["O", 0.6489, 0.5992, 0.9849], ["Mg", 0.8205, 0.0765, 0.7981], ["Mg", 0.409, 0.4265, 0.5008], ["O", 0.4178, 0.519, 0.7064], ["O", 0.878, 0.2472, 0.5415], ["O", 0.8849, 0.0518, 0.8536], ["O", 0.2141, 0.2536, 0.7582], ["Ga", 0.8031, 0.1162, 0.5531], ["Ga", 0.1113, 0.3445, 0.7358], ["Ga", 0.1558, 0.9527, 0.9139], ["O", 0.1077, 0.0901, 0.9018], ["O", 0.7965, 0.4529, 0.9563], ["Ga", 0.4702, 0.8867, 0.6415], ["Mg", 0.1095, 0.8092, 0.5703], ["Mg", 0.2007, 0.8264, 0.8228], ["O", 0.5125, 0.5501, 0.4835], ["Mg", 0.8467, 0.8992, 0.5743], ["Mg", 0.9949, 0.7215, 0.8888], ["O", 0.254, 0.7474, 0.4883], ["O", 0.1348, 0.6525, 0.9824], ["Mg", 0.9895, 0.365, 0.6551], ["O", 0.8803, 0.8265, 0.7893], ["O", 0.9278, 0.5762, 0.8105], ["O", 0.6313, 0.747, 0.8228], ["O", 0.3582, 0.1883, 0.5785], ["O", 0.8165, 0.2301, 0.9017], ["Mg", 0.1636, 0.1391, 0.6647], ["Ga", 0.1653, 0.3886, 0.509], ["Mg", 0.5955, 0.4947, 0.5547], ["O", 0.6965, 0.8631, 0.5964], ["Ga", 0.1778, 0.385, 0.6079], ["O", 0.0685, 0.892, 0.5258], ["Mg", 0.4946, 0.0893, 0.9181], ["O", 0.1823, 0.5905, 0.6906], ["O", 0.2623, 0.8548, 0.5849], ["O", 0.6988, 0.0499, 0.6382], ["O", 0.4691, 0.7563, 0.6163], ["O", 0.4306, 0.0262, 0.8286], ["O", 0.5506, 0.1994, 0.8013], ["Mg", 0.6161, 0.688, 0.6047], ["Ga", 0.5964, 0.9224, 0.7195], ["Ga", 0.1084, 0.0326, 0.5197], ["O", 0.906, 0.705, 0.9511], ["Ga", 0.9806, 0.7156, 0.7998], ["O", 0.7364, 0.1882, 0.4771], ["Mg", 0.8278, 0.4984, 0.8519], ["O", 0.9338, 0.6591, 0.7204], ["Mg", 0.3839, 0.2277, 0.6305], ["Ga", 0.7229, 0.3445, 0.7846], ["O", 0.8177, 0.3865, 0.7458], ["O", 0.2273, 0.9256, 0.7804], ["Mg", 0.7627, 0.0713, 0.8942], ["O", 0.6873, 0.9952, 0.8109], ["O", 0.2441, 0.2724, 0.489], ["Ga", 0.4024, 0.0276, 0.7087], ["O", 0.1796, 0.0275, 0.6247], ["O", 0.3144, 0.6274, 0.568], ["Mg", 0.3051, 0.0323, 0.5838], ["O", 0.4753, 0.2851, 0.7234], ["Mg", 0.5438, 0.6999, 0.5037], ["Mg", 0.14, 0.8789, 0.7377], ["O", 0.3276, 0.1575, 0.6772], ["Mg", 0.5607, 0.807, 0.9252], ["O", 0.9951, 0.884, 0.6057], ["O", 0.1035, 0.6072, 0.9002], ["Mg", 0.9749, 0.5524, 0.5209], ["O", 0.7573, 0.2027, 0.769], ["O", 0.9346, 0.4416, 0.8876], ["O", 0.4887, 0.5452, 0.8287], ["O", 0.5879, 0.0093, 0.4774], ["O", 0.6486, 0.1327, 0.5543], ["Ga", 0.5589, 0.5118, 0.8762], ["Ga", 0.0883, 0.6265, 0.73], ["O", 0.1061, 0.7319, 0.7656], ["O", 0.6432, 0.6431, 0.5458], ["Ga", 0.2943, 0.4849, 0.6828], ["Mg", 0.3908, 0.1807, 0.8017], ["Ga", 0.3589, 0.3984, 0.9401], ["Ga", 0.3011, 0.0619, 0.8596], ["O", 0.8955, 0.2998, 0.6143], ["O", 0.3978, 0.3867, 0.4469], ["O", 0.3629, 0.3361, 0.818]]}, "structure_after_r2scan": {"lattice_angstrom": [[12.272, 0.0, 0.0], [0.0, 12.272, 0.0], [0.0, 0.0, 35.257]], "sites_fractional": [["Ga", 0.9673, 0.9883, 0.4394], ["Ga", 0.2916, 0.288, 0.437], ["Ga", 0.9824, 0.44, 0.4363], ["Ga", 0.2827, 0.7808, 0.4361], ["Ga", 0.5013, 0.972, 0.4339], ["Ga", 0.7555, 0.2625, 0.4287], ["Ga", 0.4898, 0.5046, 0.4352], ["Ga", 0.8027, 0.743, 0.4442], ["Sb", 0.135, 0.3646, 0.3915], ["Sb", 0.3851, 0.1258, 0.3972], ["Sb", 0.1229, 0.8827, 0.3977], ["Sb", 0.3745, 0.6339, 0.3915], ["Sb", 0.6227, 0.387, 0.3917], ["Sb", 0.8656, 0.1159, 0.3888], ["Sb", 0.6402, 0.8572, 0.3926], ["Sb", 0.8898, 0.6086, 0.3951], ["Ga", 0.0001, 0.2442, 0.3485], ["Ga", 0.2514, 0.0055, 0.3514], ["Ga", 0.0047, 0.751, 0.3509], ["Ga", 0.2495, 0.5022, 0.3486], ["Ga", 0.5002, 0.2505, 0.3496], ["Ga", 0.7417, 0.9915, 0.3466], ["Ga", 0.5035, 0.7524, 0.3477], ["Ga", 0.7534, 0.504, 0.3482], ["Sb", 0.125, 0.125, 0.3046], ["Sb", 0.375, 0.375, 0.3046], ["Sb", 0.125, 0.625, 0.3046], ["Sb", 0.375, 0.875, 0.3046], ["Sb", 0.625, 0.125, 0.3046], ["Sb", 0.875, 0.375, 0.3046], ["Sb", 0.625, 0.625, 0.3046], ["Sb", 0.875, 0.875, 0.3046], ["Ga", 0.0, 0.0, 0.2611], ["Ga", 0.25, 0.25, 0.2611], ["Ga", 0.0, 0.5, 0.2611], ["Ga", 0.25, 0.75, 0.2611], ["Ga", 0.5, 0.0, 0.2611], ["Ga", 0.75, 0.25, 0.2611], ["Ga", 0.5, 0.5, 0.2611], ["Ga", 0.75, 0.75, 0.2611], ["Sb", 0.125, 0.375, 0.2175], ["Sb", 0.375, 0.125, 0.2175], ["Sb", 0.125, 0.875, 0.2175], ["Sb", 0.375, 0.625, 0.2175], ["Sb", 0.625, 0.375, 0.2175], ["Sb", 0.875, 0.125, 0.2175], ["Sb", 0.625, 0.875, 0.2175], ["Sb", 0.875, 0.625, 0.2175], ["Ga", 0.0, 0.25, 0.174], ["Ga", 0.25, 0.0, 0.174], ["Ga", 0.0, 0.75, 0.174], ["Ga", 0.25, 0.5, 0.174], ["Ga", 0.5, 0.25, 0.174], ["Ga", 0.75, 0.0, 0.174], ["Ga", 0.5, 0.75, 0.174], ["Ga", 0.75, 0.5, 0.174], ["Sb", 0.125, 0.125, 0.1305], ["Sb", 0.375, 0.375, 0.1305], ["Sb", 0.125, 0.625, 0.1305], ["Sb", 0.375, 0.875, 0.1305], ["Sb", 0.625, 0.125, 0.1305], ["Sb", 0.875, 0.375, 0.1305], ["Sb", 0.625, 0.625, 0.1305], ["Sb", 0.875, 0.875, 0.1305], ["Ga", 0.9893, 0.0046, 0.0841], ["Ga", 0.2506, 0.2529, 0.0849], ["Ga", 0.0042, 0.4949, 0.0879], ["Ga", 0.2401, 0.764, 0.0865], ["Ga", 0.5036, 0.9937, 0.0852], ["Ga", 0.7529, 0.2477, 0.0852], ["Ga", 0.4982, 0.496, 0.0881], ["Ga", 0.7529, 0.7532, 0.0858], ["Sb", 0.1273, 0.3848, 0.0394], ["Sb", 0.3707, 0.116, 0.0427], ["Sb", 0.1001, 0.8736, 0.0387], ["Sb", 0.3801, 0.6361, 0.0498], ["Sb", 0.6107, 0.3579, 0.0434], ["Sb", 0.8693, 0.1328, 0.034], ["Sb", 0.6382, 0.8814, 0.038], ["Sb", 0.8698, 0.6087, 0.0465], ["Ga", 0.0275, 0.2407, 0.9929], ["Ga", 0.2052, 0.0348, 0.002], ["Ga", 0.9876, 0.7086, 0.9953], ["Ga", 0.2304, 0.5524, 0.0051], ["Ga", 0.5032, 0.2231, 0.996], ["Ga", 0.7126, 0.0421, 0.9849], ["Ga", 0.548, 0.7036, 0.0072], ["Ga", 0.7305, 0.4898, 0.0048], ["O", 0.0528, 0.8041, 0.8388], ["Ga", 0.4927, 0.7071, 0.8323], ["Mg", 0.3745, 0.8393, 0.8806], ["Mg", 0.8343, 0.1608, 0.6407], ["Ga", 0.9057, 0.2531, 0.7499], ["Ga", 0.159, 0.7092, 0.9334], ["Mg", 0.832, 0.8445, 0.931], ["Ga", 0.9778, 0.8201, 0.6532], ["Mg", 0.8265, 0.6372, 0.6682], ["O", 0.4682, 0.7493, 0.9661], ["O", 0.4931, 0.7106, 0.8865], ["O", 0.3442, 0.1433, 0.9005], ["O", 0.5939, 0.8625, 0.673], ["O", 0.1237, 0.3616, 0.5587], ["Mg", 0.7133, 0.8582, 0.7937], ["O", 0.924, 0.098, 0.7508], ["O", 0.4425, 0.812, 0.5286], ["O", 0.6232, 0.4455, 0.6831], ["O", 0.4275, 0.2869, 0.9573], ["O", 0.7448, 0.2423, 0.6795], ["O", 0.141, 0.0529, 0.7175], ["O", 0.587, 0.1194, 0.9685], ["O", 0.0713, 0.8356, 0.9222], ["Ga", 0.3261, 0.2514, 0.7188], ["O", 0.6999, 0.5709, 0.8833], ["Mg", 0.5228, 0.2682, 0.5668], ["Mg", 0.2051, 0.0913, 0.7677], ["O", 0.6881, 0.7718, 0.4826], ["Ga", 0.7225, 0.8999, 0.6476], ["O", 0.781, 0.9961, 0.9407], ["O", 0.0747, 0.4868, 0.6275], ["Ga", 0.8137, 0.3722, 0.5718], ["Mg", 0.8558, 0.6313, 0.5928], ["O", 0.2312, 0.3618, 0.9119], ["O", 0.3521, 0.9227, 0.6749], ["O", 0.1066, 0.2671, 0.6297], ["Mg", 0.9007, 0.2201, 0.4851], ["O", 0.2333, 0.1486, 0.8211], ["Ga", 0.9932, 0.0419, 0.7085], ["Mg", 0.9239, 0.909, 0.8425], ["Ga", 0.7568, 0.384, 0.6912], ["O", 0.6991, 0.7647, 0.9254], ["Ga", 0.3749, 0.7801, 0.5728], ["Ga", 0.7608, 0.6929, 0.522], ["Mg", 0.2133, 0.1993, 0.9277], ["O", 0.0829, 0.1061, 0.5639], ["Mg", 0.3338, 0.1784, 0.5207], ["Ga", 0.5159, 0.435, 0.7193], ["Ga", 0.6048, 0.1483, 0.4998], ["O", 0.4619, 0.9335, 0.9167], ["O", 0.9543, 0.6731, 0.6359], ["Ga", 0.3844, 0.5203, 0.5876], ["Ga", 0.219, 0.6425, 0.5206], ["Ga", 0.5721, 0.0857, 0.8301], ["O", 0.3709, 0.7952, 0.8248], ["Ga", 0.0209, 0.0388, 0.6099], ["Mg", 0.9668, 0.785, 0.5071], ["O", 0.8561, 0.8035, 0.8756], ["O", 0.2549, 0.5063, 0.5053], ["Mg", 0.6878, 0.2854, 0.8673], ["Mg", 0.3997, 0.6371, 0.9302], ["O", 0.1476, 0.4217, 0.8413], ["Mg", 0.3641, 0.8688, 0.9563], ["O", 0.5854, 0.4227, 0.7694], ["Mg", 0.6226, 0.0189, 0.5918], ["Mg", 0.0278, 0.4631, 0.8074], ["O", 0.8009, 0.9898, 0.5275], ["O", 0.2498, 0.0343, 0.5166], ["O", 0.6645, 0.3808, 0.5744], ["O", 0.8655, 0.4759, 0.6746], ["O", 0.5655, 0.3785, 0.8591], ["Mg", 0.7545, 0.6213, 0.9419], ["O", 0.8295, 0.8199, 0.6709], ["Mg", 0.7276, 0.9332, 0.484], ["O", 0.988, 0.2771, 0.9435], ["O", 0.4382, 0.4172, 0.5534], ["Mg", 0.0139, 0.249, 0.5774], ["O", 0.7323, 0.6299, 0.6256], ["O", 0.0041, 0.0893, 0.4788], ["O", 0.4633, 0.9173, 0.7429], ["Mg", 0.8652, 0.8192, 0.7288], ["O", 0.1524, 0.1626, 0.9807], ["Mg", 0.386, 0.9236, 0.7894], ["O", 0.2276, 0.3643, 0.6972], ["O", 0.5564, 0.078, 0.7071], ["Ga", 0.0951, 0.6246, 0.6432], ["O", 0.2418, 0.9327, 0.8699], ["Mg", 0.6121, 0.1629, 0.6618], ["Ga", 0.8699, 0.3621, 0.9275], ["Mg", 0.3013, 0.4187, 0.8626], ["O", 0.5311, 0.2627, 0.6257], ["O", 0.8793, 0.8734, 0.4611], ["O", 0.8777, 0.0796, 0.5929], ["O", 0.9891, 0.3093, 0.7076], ["Mg", 0.5908, 0.4186, 0.6278], ["O", 0.034, 0.446, 0.4867], ["O", 0.2967, 0.4616, 0.6263], ["O", 0.866, 0.5064, 0.558], ["Mg", 0.7107, 0.732, 0.8714], ["Mg", 0.9193, 0.4984, 0.7264], ["O", 0.0115, 0.3115, 0.7842], ["O", 0.0047, 0.8854, 0.7045], ["O", 0.0678, 0.4959, 0.7511], ["O", 0.2441, 0.9679, 0.9568], ["O", 0.3855, 0.887, 0.451], ["O", 0.4853, 0.2282, 0.5108], ["O", 0.9741, 0.0951, 0.6604], ["Mg", 0.092, 0.4584, 0.894], ["O", 0.7729, 0.3778, 0.83], ["Mg", 0.2352, 0.8912, 0.6391], ["Mg", 0.171, 0.2907, 0.811], ["Mg", 0.5858, 0.191, 0.7471], ["O", 0.4197, 0.4944, 0.9008], ["O", 0.3587, 0.1176, 0.7507], ["Ga", 0.4977, 0.4041, 0.8128], ["O", 0.6136, 0.1317, 0.8779], ["O", 0.8817, 0.3327, 0.4465], ["O", 0.5214, 0.5496, 0.604], ["Mg", 0.962, 0.164, 0.8958], ["O", 0.7198, 0.8787, 0.7399], ["O", 0.3186, 0.5301, 0.9639], ["O", 0.078, 0.6703, 0.5374], ["O", 0.4861, 0.0261, 0.6194], ["O", 0.2947, 0.757, 0.9222], ["O", 0.863, 0.7535, 0.5537], ["O", 0.1329, 0.7718, 0.6415], ["O", 0.8733, 0.6557, 0.4875], ["Mg", 0.3262, 0.8943, 0.503], ["O", 0.6453, 0.6046, 0.9857], ["Mg", 0.8172, 0.0899, 0.7984], ["Mg", 0.397, 0.4301, 0.5005], ["O", 0.407, 0.5266, 0.7069], ["O", 0.8773, 0.2537, 0.539], ["O", 0.8803, 0.0627, 0.8537], ["O", 0.2109, 0.2609, 0.7572], ["Ga", 0.8023, 0.1232, 0.5501], ["Ga", 0.1118, 0.3528, 0.7345], ["Ga", 0.1528, 0.9585, 0.9143], ["O", 0.1033, 0.0956, 0.9025], ["O", 0.7918, 0.459, 0.9572], ["Ga", 0.4726, 0.8963, 0.6442], ["Mg", 0.1011, 0.811, 0.5731], ["Mg", 0.2014, 0.838, 0.824], ["O", 0.5094, 0.5516, 0.4856], ["Mg", 0.8424, 0.9033, 0.5729], ["Mg", 0.9957, 0.7293, 0.8866], ["O", 0.2462, 0.7546, 0.4871], ["O", 0.1298, 0.6541, 0.9822], ["Mg", 0.9784, 0.3705, 0.6519], ["O", 0.8798, 0.8347, 0.7892], ["O", 0.9343, 0.5906, 0.8176], ["O", 0.6296, 0.7609, 0.8243], ["O", 0.3448, 0.1726, 0.5758], ["O", 0.809, 0.2391, 0.9017], ["Mg", 0.1614, 0.1458, 0.6649], ["Ga", 0.1594, 0.392, 0.509], ["Mg", 0.5837, 0.5017, 0.5512], ["O", 0.6952, 0.8722, 0.597], ["Ga", 0.1726, 0.3861, 0.6081], ["O", 0.0552, 0.8957, 0.5286], ["Mg", 0.4913, 0.0959, 0.9182], ["O", 0.1731, 0.5991, 0.689], ["O", 0.2574, 0.8729, 0.5818], ["O", 0.711, 0.051, 0.6414], ["O", 0.4651, 0.7764, 0.6136], ["O", 0.4265, 0.0373, 0.8284], ["O", 0.5472, 0.2092, 0.8003], ["Mg", 0.6076, 0.6943, 0.6031], ["Ga", 0.5959, 0.9282, 0.7206], ["Ga", 0.0939, 0.0333, 0.5169], ["O", 0.9016, 0.7116, 0.9529], ["Ga", 0.9805, 0.7259, 0.8011], ["O", 0.7332, 0.1955, 0.4763], ["Mg", 0.8288, 0.5072, 0.8544], ["O", 0.9314, 0.6582, 0.7192], ["Mg", 0.4032, 0.165, 0.6263], ["Ga", 0.7209, 0.3622, 0.7834], ["O", 0.8075, 0.4037, 0.7431], ["O", 0.2259, 0.9339, 0.7806], ["Mg", 0.7576, 0.0813, 0.8945], ["O", 0.6835, 0.0079, 0.8093], ["O", 0.2451, 0.2809, 0.489], ["Ga", 0.3998, 0.0319, 0.7094], ["O", 0.1668, 0.0283, 0.6274], ["O", 0.3096, 0.641, 0.5663], ["Mg", 0.2433, 0.048, 0.5764], ["O", 0.4704, 0.2928, 0.7232], ["Mg", 0.5386, 0.7078, 0.5026], ["Mg", 0.1387, 0.8866, 0.7383], ["O", 0.3262, 0.155, 0.6769], ["Mg", 0.5582, 0.8124, 0.9263], ["O", 0.9808, 0.8913, 0.6063], ["O", 0.103, 0.6157, 0.8989], ["Mg", 0.968, 0.5545, 0.52], ["O", 0.7568, 0.218, 0.7692], ["O", 0.9327, 0.4449, 0.8899], ["O", 0.4885, 0.5572, 0.8281], ["O", 0.5868, 0.0132, 0.4764], ["O", 0.6489, 0.138, 0.5536], ["Ga", 0.5556, 0.5216, 0.876], ["Ga", 0.0837, 0.6346, 0.7299], ["O", 0.1016, 0.7403, 0.7652], ["O", 0.6358, 0.6505, 0.5451], ["Ga", 0.2871, 0.4934, 0.6808], ["Mg", 0.3867, 0.193, 0.8008], ["Ga", 0.3555, 0.4035, 0.9395], ["Ga", 0.2978, 0.0709, 0.8595], ["O", 0.8857, 0.3048, 0.612], ["O", 0.3961, 0.3906, 0.4468], ["O", 0.3608, 0.3474, 0.8169]]}, "definitions": "The barrier for holes is the channel's valence edge less the insulator's, and that for electrons is the insulator's conduction edge less the channel's. By our own rule, the glass's valence edge passes over one filled level for every 20 anions, which in oxides usually puts it 0.2 to 0.7 eV under the highest, and with nitrogen can put it further. Its conduction edge passes over up to as many empty levels that are spread over fewer than ten atoms.", "run_times": ["r²SCAN and HSE06 on the channel's crystal in our DFT code (8 atoms): 64 s on 16 vCPUs (AMD EPYC).", "melt, quench and vibrations of the glass with PET-MAD, 6 runs (132 atoms): 2,598 to 3,046 s each on 4 vCPUs (AMD EPYC).", "r²SCAN relaxation of the glass in our DFT code, 6 runs (132 atoms): 172 to 951 s each on 16 vCPUs (AMD EPYC, Intel Xeon).", "levels of the glass in our DFT code, once with HSE06 and twice with dielectric-dependent PBE0, 6 runs (132 atoms): 370 to 1,791 s each on 16 vCPUs (AMD EPYC, Intel Xeon).", "melt and quench of the insulator on the channel with PET-MAD, 10 runs (298 atoms): 902 to 1,756 s each on 16 vCPUs (AMD EPYC, Intel Xeon).", "r²SCAN relaxation of the stack in our DFT code, 10 runs (298 atoms): 430 to 1,107 s each on 16 vCPUs (AMD EPYC, Intel Xeon)."]}